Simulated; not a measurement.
{"material": "amorphous SnTiO₄ on GaN", "family": "amorphous insulators on GaN and silicon carbide", "design": {"channel": "GaN", "host": "Ti", "guest": "Sn", "share": 0.5, "nitrogen": 0}, "what": "one cell of amorphous SnTiO₄", "formula": "Sn18Ti18O72", "method": "Quenched from the melt with the learned potential PET-MAD, which also gave the vibrations, and relaxed with its cell in r²SCAN (our DFT code). The gap with vibrations is from one snapshot, so its difference from the gap at rest is noisy. A gap is at Γ. It passes over one filled level for every 20 anions, and up to as many empty ones that are spread over fewer than ten atoms. The optical permittivity is from r²SCAN in VASP.", "check_against_measurements": {"summary": "Barriers for holes were compared with 18 photoemission values from three groups, mostly of simple oxides on GaN. A change of insulator within one group's values was 0.63 eV off, against 1.03 eV for predicting no change, but among the metal oxides alone it was hardly better than predicting no change. Barriers for electrons failed the same check (1.6 eV off, no better than no change), and oxynitrides, the interface's own dipole and the other properties are unchecked.", "properties": {"barrier for holes": {"bar": "missed, with an error in a change of 0.63 eV, where 0.5 was allowed and predicting no change gives 1.03", "least_change_taken_as_resolved": "0.65 eV"}}, "failed": {"barrier for electrons": "an error in a change of 1.63 eV, against a bar of 0.50 and 1.60 for predicting no change"}}, "known_limit": "Against 12 measured cases on GaN and SiC, ten of this method's conduction edges were within about 0.8 eV, as often high as low. MgO's was about 3 eV too low, and that of an oxide of Al and Ti 1.5 eV too high. So a change in the barrier for electrons between insulators was no better than predicting none.", "caveats": ["By our own rule, a cell is partly crystallised if its cations' strongest Bragg peak is over half a perfect crystal's. Glassy ones have 0.15 to 0.4 of it, and some lie between.", "The hybrid's gaps of these glasses can miss those of real films by about 2 eV either way. Silica's is 9.9 eV against a measured 8.9 (Afanas'ev and Stesmans, 2000), and MgO's barriers on GaN are 2.3 eV for holes and 0.1 for electrons, against a measured 1.2 and 2.8 (Supardan and colleagues, 2019)."], "quench_ps": 14.4, "partly_crystallised": false, "density_g_cm3": 4.577, "optical_permittivity_zz": 4.108, "gap_ev": {"r2scan": 2.759, "hse06": 3.814, "dielectric_dependent_pbe0": 4.502, "dielectric_dependent_pbe0_with_vibrations": 4.315}, "cations": {"Sn": {"anions_around": 5.333, "median_bond_angstrom": 2.039}, "Ti": {"anions_around": 5.556, "median_bond_angstrom": 1.949}}, "largest_force_left_ev_angstrom": 0.032, "structure_from_learned_potential": {"lattice_angstrom": [[11.464, 0.0, 0.0], [0.0, 11.464, 0.0], [0.0, 0.0, 11.464]], "sites_fractional": [["O", 0.4827, 0.5989, 0.0787], ["O", 0.4007, 0.1145, 0.9175], ["Sn", 0.2215, 0.802, 0.3248], ["O", 0.0934, 0.6705, 0.6493], ["O", 0.7979, 0.3253, 0.3835], ["O", 0.9637, 0.3802, 0.9761], ["O", 0.1618, 0.9283, 0.6023], ["O", 0.8411, 0.9011, 0.2184], ["O", 0.0247, 0.803, 0.9295], ["Ti", 0.3028, 0.0666, 0.2892], ["O", 0.33, 0.8283, 0.4738], ["Ti", 0.7045, 0.851, 0.1487], ["O", 0.5213, 0.5313, 0.6722], ["O", 0.0262, 0.3279, 0.2055], ["O", 0.6645, 0.5167, 0.9101], ["O", 0.7464, 0.9167, 0.7217], ["O", 0.2728, 0.6945, 0.0152], ["O", 0.8063, 0.9865, 0.5302], ["Ti", 0.1765, 0.3259, 0.1577], ["O", 0.3841, 0.3733, 0.6228], ["O", 0.8599, 0.1204, 0.8226], ["O", 0.7021, 0.6845, 0.2157], ["Ti", 0.8108, 0.0895, 0.6682], ["Sn", 0.6908, 0.5796, 0.0687], ["Ti", 0.4669, 0.9893, 0.016], ["Sn", 0.1238, 0.3627, 0.6263], ["O", 0.6099, 0.4844, 0.3693], ["O", 0.0041, 0.0219, 0.1096], ["Ti", 0.0295, 0.1481, 0.7605], ["O", 0.8061, 0.9329, 0.982], ["Ti", 0.0139, 0.9392, 0.2336], ["Ti", 0.9934, 0.9203, 0.5361], ["Ti", 0.9317, 0.6713, 0.9117], ["Sn", 0.3168, 0.5613, 0.129], ["Sn", 0.8334, 0.3905, 0.5398], ["O", 0.865, 0.6196, 0.0399], ["O", 0.2852, 0.6455, 0.2815], ["O", 0.2009, 0.4444, 0.7561], ["O", 0.0909, 0.5674, 0.3908], ["Sn", 0.6688, 0.589, 0.7516], ["O", 0.2809, 0.4276, 0.2461], ["O", 0.5803, 0.9144, 0.5206], ["Ti", 0.8941, 0.0675, 0.983], ["Sn", 0.2461, 0.0834, 0.5978], ["O", 0.5903, 0.2374, 0.2277], ["O", 0.575, 0.9902, 0.8745], ["O", 0.9832, 0.4605, 0.5882], ["Sn", 0.2336, 0.759, 0.6045], ["Sn", 0.6926, 0.8499, 0.8708], ["O", 0.1641, 0.9744, 0.2955], ["Sn", 0.2234, 0.118, 0.9434], ["O", 0.5428, 0.2889, 0.7728], ["O", 0.3275, 0.7129, 0.7442], ["Sn", 0.3452, 0.5327, 0.7054], ["O", 0.9518, 0.9822, 0.3833], ["O", 0.1803, 0.4739, 0.0526], ["O", 0.2538, 0.9675, 0.0213], ["O", 0.2016, 0.3783, 0.4738], ["Ti", 0.5373, 0.3682, 0.6361], ["Ti", 0.7802, 0.9551, 0.3688], ["O", 0.0857, 0.791, 0.4416], ["O", 0.3879, 0.5286, 0.8742], ["O", 0.7127, 0.4382, 0.6526], ["O", 0.0966, 0.7981, 0.1849], ["O", 0.2359, 0.1863, 0.2074], ["O", 0.6473, 0.1154, 0.6592], ["Ti", 0.233, 0.511, 0.3999], ["Sn", 0.99, 0.6389, 0.5151], ["O", 0.3664, 0.8856, 0.2672], ["O", 0.2911, 0.592, 0.5381], ["O", 0.8303, 0.1805, 0.0706], ["O", 0.6632, 0.7596, 0.0205], ["O", 0.1913, 0.2758, 0.9955], ["Ti", 0.5717, 0.0799, 0.2302], ["O", 0.8033, 0.7029, 0.8147], ["Sn", 0.1612, 0.8232, 0.0239], ["Sn", 0.688, 0.6399, 0.3893], ["O", 0.0486, 0.0895, 0.9131], ["Sn", 0.8784, 0.3408, 0.1169], ["O", 0.9087, 0.7942, 0.5801], ["Sn", 0.5644, 0.0956, 0.5056], ["O", 0.6221, 0.9029, 0.2807], ["O", 0.2046, 0.1065, 0.7702], ["O", 0.2762, 0.1189, 0.4343], ["O", 0.4692, 0.0521, 0.3651], ["Ti", 0.0961, 0.4249, 0.9099], ["O", 0.5758, 0.2758, 0.4897], ["O", 0.4266, 0.0736, 0.1557], ["Ti", 0.4798, 0.8557, 0.3909], ["O", 0.0414, 0.3041, 0.7823], ["O", 0.8568, 0.227, 0.6099], ["O", 0.6899, 0.0915, 0.3689], ["O", 0.9723, 0.0234, 0.6609], ["O", 0.8382, 0.5656, 0.4529], ["O", 0.5696, 0.7334, 0.8099], ["O", 0.1071, 0.1911, 0.6], ["Sn", 0.434, 0.6859, 0.9178], ["O", 0.4217, 0.087, 0.6313], ["O", 0.7633, 0.8011, 0.4187], ["Sn", 0.5136, 0.1223, 0.7805], ["O", 0.6861, 0.685, 0.5968], ["O", 0.0346, 0.563, 0.8666], ["O", 0.5295, 0.7139, 0.393], ["Ti", 0.7266, 0.8357, 0.5837], ["O", 0.4441, 0.8423, 0.9929], ["O", 0.6168, 0.9939, 0.0932], ["Ti", 0.6468, 0.3357, 0.3432], ["O", 0.7388, 0.4303, 0.1603]]}, "structure_after_r2scan": {"lattice_angstrom": [[11.517, -0.082, -0.037], [-0.082, 11.422, -0.058], [-0.037, -0.058, 11.449]], "sites_fractional": [["O", 0.4711, 0.6005, 0.0839], ["O", 0.4033, 0.1167, 0.9185], ["Sn", 0.2161, 0.8025, 0.3258], ["O", 0.0926, 0.676, 0.6455], ["O", 0.7955, 0.324, 0.3869], ["O", 0.9629, 0.382, 0.9746], ["O", 0.1611, 0.9279, 0.5958], ["O", 0.8382, 0.9049, 0.2183], ["O", 0.0319, 0.8137, 0.9179], ["Ti", 0.3036, 0.0655, 0.2904], ["O", 0.3274, 0.8257, 0.4731], ["Ti", 0.702, 0.8522, 0.1496], ["O", 0.5197, 0.5305, 0.6714], ["O", 0.0311, 0.3206, 0.2062], ["O", 0.6658, 0.5195, 0.911], ["O", 0.7463, 0.917, 0.7224], ["O", 0.2684, 0.6953, 0.0127], ["O", 0.8064, 0.9856, 0.5313], ["Ti", 0.18, 0.3232, 0.1577], ["O", 0.3819, 0.369, 0.6258], ["O", 0.8647, 0.1207, 0.8244], ["O", 0.7069, 0.6826, 0.2151], ["Ti", 0.8118, 0.0909, 0.6702], ["Sn", 0.7131, 0.5827, 0.0646], ["Ti", 0.4653, 0.9899, 0.0164], ["Sn", 0.1197, 0.363, 0.626], ["O", 0.6114, 0.4802, 0.3723], ["O", 0.0055, 0.0195, 0.1113], ["Ti", 0.0329, 0.1461, 0.7633], ["O", 0.8071, 0.9324, 0.9801], ["Ti", 0.0125, 0.9378, 0.2357], ["Ti", 0.9915, 0.9209, 0.5348], ["Ti", 0.9388, 0.6807, 0.899], ["Sn", 0.3094, 0.5647, 0.131], ["Sn", 0.8311, 0.3926, 0.5424], ["O", 0.8778, 0.6376, 0.0333], ["O", 0.277, 0.6464, 0.2835], ["O", 0.1989, 0.4474, 0.7548], ["O", 0.0875, 0.5639, 0.3904], ["Sn", 0.667, 0.5898, 0.7507], ["O", 0.2788, 0.4276, 0.2479], ["O", 0.5795, 0.9101, 0.5182], ["Ti", 0.8981, 0.0656, 0.9833], ["Sn", 0.2459, 0.0851, 0.5974], ["O", 0.5924, 0.238, 0.2282], ["O", 0.5729, 0.9889, 0.8746], ["O", 0.9815, 0.4623, 0.5899], ["Sn", 0.2371, 0.7591, 0.6073], ["Sn", 0.6906, 0.8503, 0.8708], ["O", 0.1627, 0.9758, 0.2988], ["Sn", 0.2276, 0.1207, 0.9443], ["O", 0.5461, 0.289, 0.7742], ["O", 0.3285, 0.7135, 0.7455], ["Sn", 0.3451, 0.532, 0.7052], ["O", 0.9497, 0.985, 0.3847], ["O", 0.1746, 0.4756, 0.0558], ["O", 0.2597, 0.9692, 0.0192], ["O", 0.1968, 0.3756, 0.4735], ["Ti", 0.5346, 0.3666, 0.6378], ["Ti", 0.778, 0.9561, 0.3706], ["O", 0.0725, 0.792, 0.4315], ["O", 0.3889, 0.5258, 0.8728], ["O", 0.7105, 0.4393, 0.6535], ["O", 0.095, 0.7992, 0.1808], ["O", 0.2388, 0.1824, 0.2019], ["O", 0.6472, 0.1113, 0.6613], ["Ti", 0.2291, 0.509, 0.4009], ["Sn", 0.9891, 0.6406, 0.5113], ["O", 0.3612, 0.8854, 0.2674], ["O", 0.2891, 0.5905, 0.5387], ["O", 0.8331, 0.177, 0.0724], ["O", 0.6637, 0.7585, 0.0207], ["O", 0.1951, 0.2799, 0.9931], ["Ti", 0.5729, 0.0793, 0.2311], ["O", 0.8028, 0.7031, 0.8088], ["Sn", 0.1627, 0.8264, 0.0225], ["Sn", 0.6863, 0.6384, 0.3888], ["O", 0.0532, 0.0895, 0.9161], ["Sn", 0.8853, 0.3372, 0.1173], ["O", 0.9062, 0.7939, 0.5816], ["Sn", 0.5612, 0.0903, 0.5093], ["O", 0.6191, 0.901, 0.2803], ["O", 0.2062, 0.1051, 0.7709], ["O", 0.2798, 0.1227, 0.4351], ["O", 0.469, 0.0483, 0.3661], ["Ti", 0.0962, 0.4274, 0.91], ["O", 0.572, 0.2716, 0.4939], ["O", 0.428, 0.0721, 0.1577], ["Ti", 0.4779, 0.8519, 0.3884], ["O", 0.0417, 0.3037, 0.7824], ["O", 0.8541, 0.2291, 0.6111], ["O", 0.6867, 0.0914, 0.3731], ["O", 0.9724, 0.025, 0.6608], ["O", 0.8367, 0.5659, 0.4537], ["O", 0.568, 0.7311, 0.8119], ["O", 0.1075, 0.19, 0.6015], ["Sn", 0.4357, 0.6816, 0.925], ["O", 0.421, 0.0837, 0.6339], ["O", 0.7629, 0.8011, 0.417], ["Sn", 0.5151, 0.1223, 0.7823], ["O", 0.6814, 0.6829, 0.5908], ["O", 0.0367, 0.566, 0.8642], ["O", 0.527, 0.7097, 0.3871], ["Ti", 0.7304, 0.8327, 0.585], ["O", 0.4469, 0.8411, 0.9966], ["O", 0.618, 0.9965, 0.0936], ["Ti", 0.6435, 0.3293, 0.3517], ["O", 0.7547, 0.4363, 0.1551]]}, "run_times": ["r²SCAN and HSE06 on the channel's crystal in our DFT code (4 atoms): 11 s on 16 vCPUs (Intel Xeon).", "melt, quench and vibrations of the glass with PET-MAD, 6 runs (108 atoms): 1,410 to 3,450 s each on 4 vCPUs (AMD EPYC).", "r²SCAN relaxation of the glass in our DFT code, 6 runs (108 atoms): 297 to 1,171 s each on 16 vCPUs (Intel Xeon).", "levels of the glass in our DFT code, once with HSE06 and twice with dielectric-dependent PBE0, 6 runs (108 atoms): 498 to 1,029 s each on 16 vCPUs (Intel Xeon).", "melt and quench of the insulator on the channel with PET-MAD, 10 runs (291 atoms): 561 to 1,327 s each on 16 vCPUs (AMD EPYC, Intel Xeon).", "r²SCAN relaxation of the stack in our DFT code, 10 runs (381 atoms): 349 to 1,211 s each on 16 vCPUs (Intel Xeon)."]}